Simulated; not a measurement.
{"formula": "CrAu4", "space_group": "I4/m", "property": "electric field gradients and quadrupole couplings", "method": {"name": "r²SCAN", "program": "dft", "known_error": "These runs use the DFT code's usual PAW data, as the ground state did."}, "notes": ["The gradients are for atoms at rest. Vzz is the tensor's principal value of largest size. A coupling is the size of eQVzz/h, for the isotope's tabulated quadrupole moment Q (Stone, IAEA, INDC(NDS)-0833, 2021).", "Spin–orbit coupling is left out, which can move the gradients at and beside Au. In our tests it moved some heavy elements' by next to nothing, and Bi's in Bi₂Se₃ by over half.", "The gradients are those of the magnetic state, whose order, uneven filling of the orbitals or slight distortion can give a site a gradient or an asymmetry that the structure's symmetry forbids. Where it makes a site's atoms differ, the largest is given. An NQR line leaves out the hyperfine field of that order, which would split it.", "The remaining notes are on the crystal's structure and ground state.", "r²SCAN can give a metal moments that are too large, or that the real one lacks, and can choose the wrong order."], "caution": "Some of these results are doubtful; see the notes after them.", "values": {"sites": {"Cr": {"Vzz_1e21_V_per_m2": -0.23, "asymmetry": 0.0, "isotope": "53Cr", "quadrupole_coupling_size_MHz": 0.818, "highest_NQR_line_MHz": 0.409}, "Au": {"Vzz_1e21_V_per_m2": -2.84, "asymmetry": 0.75, "Vzz_axis": "at right angles to c", "isotope": "197Au", "quadrupole_coupling_size_MHz": 37.6, "highest_NQR_line_MHz": 20.5}}}, "structure": {"cell": {"a": 6.432, "c": 4.124}, "sites": [["Cr", "2a", 0, 0, 0], ["Au", "8h", 0.203, 0.397, 0]], "relaxed_in": "r²SCAN", "starting_structure": "a calculated one from the Materials Project"}, "ground_state": {"method": "r²SCAN", "program": "dft", "energy_above_hull_meV_per_atom": 0, "magnetic_order": "antiferromagnetic"}, "notes_on_the_results": {"notes": ["At Au, a coarser mesh of k-points changes the gradient by 5%.", "By Löwdin's projections in the DFT code, Au's d orbitals hold 9.75 electrons, and dxy + dx²−y² − (dxz + dyz)/2 − dz² is 0.00, with z along the axis of Vzz. These counts move charge from anions to cations, so they compare only between sites with like neighbours, and to about 0.03 electron. A positive imbalance makes Vzz more positive, but uneven p orbitals, which aren't counted, often outweigh it.", "The gradient at Au is less sure than the known error says. Those of linear gold(I) were 11 to 38% too small, and those of square-planar gold(III) up to 1.9 mm/s off, most of all where the measured one is near zero.", "At Cr, a coarser mesh of k-points may change the gradient by up to a quarter, or by 0.04 × 10²¹ V/m² where it is small."]}, "run_times": {"this_property": ["r²SCAN single point with electric field gradients (10 atoms, 2,268 k-points, spin-polarised): 6.1 min on 16 vCPUs (Intel Xeon).", "r²SCAN single point with electric field gradients on a coarser k-mesh as a check (10 atoms, 1,078 k-points, spin-polarised): 28 s on 16 vCPUs (Intel Xeon).", "r²SCAN single point (10 atoms, 504 k-points, spin-polarised): 10 s on 16 vCPUs (AMD EPYC).", "Together these used 1.8 vCPU-hours."]}}